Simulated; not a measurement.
{"formula": "KC2O2N7", "space_group": "P2_1/c", "property": "orbital make-up of the electronic states", "method": {"name": "r²SCAN, with Löwdin's projections of the states", "program": "our DFT code", "known_error": "In our tests on 61 crystals, our DFT code and VASP agreed within 0.05 eV on a centre and 1 point on a share nine times in ten, but another choice of orbitals often changes a share by 10 to 60% of itself, and typically moves a centre by 0.1 eV, or by 0.3 for an early metal's d and 0.7 for a metal's p."}, "notes": ["Our DFT code projects the states on free atoms' orbitals, made orthogonal by Löwdin's method, and our own script averages over energy, so counts and shares are approximate.", "A shell's centre is the mean energy of the middle 80% of its filled states, over all its element's atoms, and its marks are the means around their 10% and 90% points. Its count includes its share of the bonds, so a formally empty shell has one too.", "Energies are from the valence-band top, and states are counted down to −12 eV, or −17 for K 3p. A shell may have gaps between its marks, so its centre is a mean and needn't be a level. Weight in a distant band can pull a mark far out, and the centre too.", "The shares of the highest filled and the lowest empty state are means over any states that are degenerate with them. Those within 0.3 eV can differ, since a flatter band nearby can outweigh that state.", "The rest of the states lies in shells that aren't named, such as most elements' outer s, or in no orbital, as between the atoms. Most metals' empty p shells aren't projected on, so their neighbours' counts and shares take in part of that weight.", "The remaining notes are on the crystal's structure and ground state.", "The gap in r²SCAN is typically 20 to 30% too narrow, by our tests."], "caution": "Some of these results are doubtful; see the notes after them.", "structure": {"cell": {"a": 4.483, "b": 11.649, "c": 13.092, "beta": 98.64}, "sites": [["K", "4e", 0.0964, 0.097, 0.1375], ["C", "4e", 0.1628, 0.2151, 0.8993], ["C", "4e", 0.4313, 0.1641, 0.7952], ["O", "4e", 0.2267, 0.5813, 0.7948], ["O", "4e", 0.4141, 0.7475, 0.8453], ["N", "4e", 0.025, 0.7291, 0.0414], ["N", "4e", 0.1206, 0.6333, 0.0703], ["N", "4e", 0.227, 0.5464, 0.0875], ["N", "4e", 0.2552, 0.1079, 0.9281], ["N", "4e", 0.2654, 0.2449, 0.3157], ["N", "4e", 0.3937, 0.6634, 0.7867], ["N", "4e", 0.4324, 0.075, 0.8592]], "relaxed_in": "r²SCAN", "starting_structure": "a calculated one from the Materials Cloud three-dimensional crystals database, as copied in the data set Massive Atomic Diversity"}, "values": {"filled_shells": {"K 3p": {"electrons_per_atom": 6.0, "centre_eV": -11.59, "lower_mark_eV": -11.7, "upper_mark_eV": -11.4}, "C 2p": {"electrons_per_atom": 2.1, "centre_eV": -5.69, "lower_mark_eV": -10.9, "upper_mark_eV": -0.5}, "O 2p": {"electrons_per_atom": 4.4, "centre_eV": -3.6, "lower_mark_eV": -8.5, "upper_mark_eV": -1.3}, "N 2p": {"electrons_per_atom": 3.1, "centre_eV": -4.81, "lower_mark_eV": -8.9, "upper_mark_eV": -1.0}}, "shares_within_0.3_eV_of_the_valence_band_top_percent": {"N 2p": 67, "C 2p": 24, "O 2p": 8, "the rest": 1}, "shares_within_0.3_eV_of_the_conduction_band_bottom_percent": {"N 2p": 52, "O 2p": 43, "C 2p": 2, "the rest": 3}, "shares_of_the_highest_filled_state_percent": {"N 2p": 64, "C 2p": 27, "O 2p": 8, "the rest": 1}, "shares_of_the_lowest_empty_state_percent": {"N 2p": 53, "O 2p": 42, "C 2p": 2, "the rest": 3}}, "ground_state": {"method": "r²SCAN", "program": "our DFT code", "energy_above_hull_meV_per_atom": 602, "magnetic_order": "none"}, "notes_on_the_results": {"notes": ["What a shell has below the lowest energy that is counted, as in the 2s bands of N, O and F, is left out, so its count can be short. That limit may run through a band here, so the marks and centres of C 2p may depend on it.", "The highest energy at which K 3p holds most of the states is −11.32 eV, and the next band begins 1.80 eV above that."]}, "run_times": {"this_property": ["Our DFT code, r²SCAN single point with density of states (48 atoms, 54 k-points, 325-point k-mesh for the density of states): 2.7 min on 16 vCPUs (Intel Xeon)."]}}